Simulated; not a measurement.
{"material": "amorphous SiO₂/largely crystalline HfO₂ with an oxide layer of 75% V and 25% Ca", "family": "dipole layers between amorphous silica and largely crystalline hafnia", "design": {"dopant": "Ca", "codopant": "V", "share": 75}, "added_cations_1e14_per_cm2": {"Ca": 1.81, "V": 5.44}, "method": "Learned potentials made this structure. NEP89 quenched the two films, and PET-MAD relaxed them, and then, with every mass set to 25 u, melted the middle of the stack at 5000 K, held it at 3200 K for 4.5 ps, cooled it to 1400 K in 9 ps and then to 100 K, and relaxed it. r²SCAN at 500 eV (PAW, Γ point, dipole correction) then relaxed it for up to 12 steps, towards 0.12 eV/Å. Atoms tagged 0 stayed where the potentials put them, and those tagged 2 moved as one body. The undoped stacks' and crystalline oxides' values were calculated beforehand in the DFT code, with the same PAW files. A threshold shift is the vacuum step of a blank, which is the same stack with a layer of HfO₂, less this stack's.", "check_against_measurements": "This method missed its check: for six elements, differences between mean shifts were 0.32 V off, where 0.25 was allowed and predicting no change gives 0.44. That supports a large change's direction, and not its size. The other quantities are unchecked. No measured shift was compared for Ca. No measured shift was compared for V.", "limits": "There is no silicon channel, gate metal or fixed charge, and the layer was put at the interface by hand. The potentials have no explicit long-range electrostatics. PET-MAD's energies favour large dipoles more than r²SCAN's do, so it probably exaggerates differences between layers. The slab's free faces can set its gap. The melt's height is fixed by an assumed volume for each oxide, which the added thickness mostly repeats.", "note": "This is one small glass. Its step scatters from glass to glass by 0.6 to 1.2 V, depending on the layer, so only the mean of many is a prediction. A state's shares are as the DFT code divides it among the atoms, and another division would give other shares.", "zero_of_the_shifts": "The blank only adds HfO₂ to HfO₂, which should shift nothing, yet its vacuum step lies 0.26 ± 0.05 V from that of the stack with no layer, for an unknown cause. So the zero of these shifts is unsure by about that much, and those from the blank were mostly more negative than the measured ones.", "threshold_shift_of_all_cells_V": {"mean": -0.392, "standard_error": 0.072, "cells": 125, "mean_from_the_stack_with_no_layer": -0.116}, "r2SCAN": {"vacuum_step_hafnia_less_silica_eV": -0.736, "slab_gap_eV": 2.43, "highest_filled_state_shares": {"Si": 0.0, "O": 0.95, "Hf": 0.05, "V": 0.0, "Ca": 0.0}, "lowest_empty_state_shares": {"Si": 0.0, "O": 0.23, "Hf": 0.01, "V": 0.76, "Ca": 0.0}, "threshold_shift_V": -0.864, "largest_force_left_eV_per_angstrom": 0.11, "dopants": {"Ca": {"effective_coordination_number": 4.55, "oxygen_bond_angstrom": 2.329, "share_of_its_oxygens_on_Si": 0.1, "share_of_its_oxygens_on_Hf": 0.3}, "V": {"effective_coordination_number": 3.64, "oxygen_bond_angstrom": 1.713, "share_of_its_oxygens_on_Si": 0.0, "share_of_its_oxygens_on_Hf": 0.42}}, "Si_O_Si_bridges": 48, "oxygens_on_one_Si": 0, "O_O_bonds": 0}, "structure_from_the_learned_potentials": {"cell_angstrom": [10.5, 10.5, 30.0], "elements": "Si Si Si Si O Si O O O O O O O O Si O Si O O O O Si Si O Si O Si Si O Si O Si O O Si O O Si Si O Si O O O Si O Si O O O O O O O O Si O O O Si O O O O O O Si O O O Si O O O O Hf Hf Hf O O Hf O Hf O Hf O O Hf O O Hf Hf O O Hf Hf O O Hf Hf O O O O Hf O O Hf O Hf O O Hf O O O O O O O Hf O O O O Hf Hf O O O O O Hf Hf O O O O O O O O Hf Hf O O O O O O V V O V V O O O O Ca O O Ca O V V O O O", "tags": "1011010101001010100110011001000000101001000111001101111100101101010111101222222221111221111221211111112211122121212122121112112122111222121222221111111111111111111111111", "positions_angstrom": [[5.21, 10.047, 11.954], [0.029, 0.477, 6.425], [3.925, 2.079, 11.784], [1.394, 1.149, 10.105], [0.359, 4.674, 5.785], [9.3, 2.536, 11.194], [9.82, 3.483, 7.808], [8.677, 1.21, 11.9], [0.684, 6.24, 7.995], [5.195, 4.636, 14.714], [0.181, 1.954, 5.773], [3.672, 9.9, 8.077], [10.307, 7.617, 10.185], [10.15, 7.222, 5.796], [4.455, 3.942, 9.694], [7.643, 7.976, 5.874], [10.293, 6.2, 9.335], [6.54, 6.491, 7.672], [8.519, 3.264, 5.505], [4.89, 10.226, 10.37], [1.484, 8.129, 12.352], [5.299, 6.483, 8.684], [2.772, 0.63, 7.475], [3.609, 3.433, 12.654], [8.322, 10.149, 11.572], [7.267, 3.893, 7.727], [9.726, 9.904, 8.946], [2.912, 4.761, 11.977], [4.418, 3.445, 8.176], [9.18, 8.419, 6.301], [9.658, 9.838, 5.625], [4.358, 3.107, 6.606], [4.987, 6.878, 5.594], [2.139, 1.494, 8.703], [0.017, 5.013, 12.02], [1.559, 10.446, 6.633], [4.231, 8.817, 12.475], [0.732, 6.16, 6.365], [6.57, 6.749, 6.084], [5.285, 7.986, 9.252], [3.713, 6.039, 6.256], [9.44, 8.628, 7.92], [3.912, 6.239, 7.86], [4.885, 2.647, 10.578], [4.171, 9.141, 9.416], [3.422, 6.33, 12.065], [8.556, 4.02, 8.682], [9.779, 0.637, 7.869], [4.767, 0.964, 12.63], [9.971, 6.481, 12.524], [2.232, 6.563, 5.864], [0.241, 2.181, 10.546], [5.424, 5.272, 9.762], [9.432, 9.104, 12.223], [8.355, 3.117, 10.008], [10.418, 7.884, 11.796], [7.074, 5.351, 5.434], [8.817, 5.601, 9.005], [7.497, 2.714, 14.601], [9.993, 3.36, 6.196], [0.359, 5.149, 10.432], [2.568, 1.294, 11.24], [3.708, 4.437, 5.908], [0.605, 10.199, 9.856], [3.584, 1.677, 6.517], [1.455, 4.752, 12.68], [7.146, 3.866, 6.102], [3.038, 4.42, 10.37], [2.967, 8.378, 10.233], [8.461, 9.969, 9.958], [3.055, 7.893, 11.787], [5.812, 2.971, 5.872], [0.685, 2.893, 20.71], [0.707, 6.684, 24.513], [7.71, 6.683, 24.506], [4.21, 0.064, 23.036], [5.959, 2.729, 24.136], [7.709, 0.066, 23.037], [5.959, 4.2, 22.744], [9.461, 6.728, 22.551], [9.458, 2.728, 24.143], [2.517, 0.397, 18.971], [4.14, 9.604, 19.147], [10.038, 2.696, 18.502], [0.705, 9.537, 19.233], [5.96, 6.727, 22.55], [9.46, 4.2, 22.752], [4.132, 4.325, 19.215], [2.369, 8.394, 18.894], [2.468, 5.631, 19.038], [7.757, 9.58, 19.175], [7.71, 5.314, 23.033], [7.705, 3.876, 24.564], [0.649, 5.59, 20.849], [0.71, 5.316, 23.039], [7.486, 4.383, 19.01], [4.209, 5.592, 20.924], [7.663, 8.124, 20.593], [0.838, 4.346, 19.157], [2.478, 1.773, 20.447], [9.154, 4.843, 15.396], [4.213, 2.865, 20.72], [2.456, 1.48, 22.554], [2.458, 9.452, 22.752], [9.517, 1.72, 20.44], [0.7, 0.321, 20.86], [5.984, 0.212, 18.986], [0.707, 0.066, 23.039], [5.961, 1.477, 22.553], [5.933, 6.935, 20.489], [2.455, 6.731, 22.555], [7.741, 0.358, 20.885], [4.209, 5.315, 23.035], [5.876, 5.563, 19.012], [4.211, 6.681, 24.509], [4.222, 0.348, 20.877], [9.458, 9.451, 22.747], [4.21, 3.874, 24.562], [3.341, 1.642, 16.145], [5.96, 9.449, 22.746], [5.938, 1.692, 20.38], [7.812, 2.865, 20.312], [7.699, 5.583, 20.851], [0.708, 1.434, 24.514], [9.402, 5.409, 18.885], [9.446, 6.93, 20.407], [2.459, 2.728, 24.139], [9.517, 8.328, 18.885], [7.708, 9.125, 24.564], [0.706, 9.126, 24.564], [0.672, 8.105, 20.743], [10.232, 7.237, 16.115], [2.438, 7.029, 20.449], [2.458, 7.979, 24.14], [4.21, 9.123, 24.563], [0.709, 3.877, 24.566], [5.775, 3.024, 18.78], [7.709, 1.434, 24.513], [4.247, 8.118, 20.589], [4.208, 1.432, 24.508], [2.459, 4.201, 22.75], [9.458, 1.48, 22.557], [5.959, 7.977, 24.136], [9.458, 7.978, 24.137], [7.525, 9.047, 16.944], [9.517, 3.762, 12.256], [6.821, 9.798, 12.117], [8.465, 1.299, 16.709], [5.485, 7.176, 15.979], [3.004, 6.242, 15.075], [8.536, 3.173, 15.73], [9.702, 5.838, 16.766], [7.831, 6.387, 17.27], [6.685, 7.637, 17.127], [2.674, 0.176, 16.502], [4.243, 4.647, 17.106], [3.979, 9.725, 17.112], [7.56, 3.705, 17.053], [10.368, 2.509, 15.864], [1.533, 7.827, 14.894], [2.468, 3.12, 18.884], [0.777, 0.129, 17.172], [5.362, 2.814, 16.217], [0.603, 4.991, 17.154], [10.059, 1.472, 17.176], [4.435, 5.679, 15.717], [2.28, 9.895, 15.088], [5.954, 8.15, 18.692], [9.417, 0.318, 18.952]]}, "structure_after_r2SCAN": {"cell_angstrom": [10.5, 10.5, 30.0], "elements": "Si Si Si Si O Si O O O O O O O O Si O Si O O O O Si Si O Si O Si Si O Si O Si O O Si O O Si Si O Si O O O Si O Si O O O O O O O O Si O O O Si O O O O O O Si O O O Si O O O O Hf Hf Hf O O Hf O Hf O Hf O O Hf O O Hf Hf O O Hf Hf O O Hf Hf O O O O Hf O O Hf O Hf O O Hf O O O O O O O Hf O O O O Hf Hf O O O O O Hf Hf O O O O O O O O Hf Hf O O O O O O V V O V V O O O O Ca O O Ca O V V O O O", "tags": "1011010101001010100110011001000000101001000111001101111100101101010111101222222221111221111221211111112211122121212122121112112122111222121222221111111111111111111111111", "positions_angstrom": [[5.198, 10.058, 11.958], [0.029, 0.477, 6.425], [3.93, 2.09, 11.778], [1.39, 1.158, 10.107], [0.359, 4.674, 5.785], [9.295, 2.544, 11.197], [9.82, 3.483, 7.808], [8.667, 1.217, 11.902], [0.684, 6.24, 7.995], [4.873, 5.547, 14.331], [0.181, 1.954, 5.773], [3.672, 9.9, 8.077], [10.308, 7.628, 10.166], [10.15, 7.222, 5.796], [4.466, 3.938, 9.693], [7.643, 7.976, 5.874], [10.295, 6.2, 9.336], [6.54, 6.491, 7.672], [8.519, 3.264, 5.505], [4.886, 10.229, 10.371], [1.446, 8.26, 12.32], [5.299, 6.483, 8.684], [2.772, 0.63, 7.475], [3.656, 3.46, 12.646], [8.306, 10.158, 11.568], [7.267, 3.893, 7.727], [9.726, 9.904, 8.946], [2.915, 4.767, 11.958], [4.418, 3.445, 8.176], [9.18, 8.419, 6.301], [9.658, 9.838, 5.625], [4.358, 3.107, 6.606], [4.987, 6.878, 5.594], [2.139, 1.494, 8.703], [0.038, 5.014, 12.004], [1.559, 10.446, 6.633], [4.193, 8.85, 12.485], [0.732, 6.16, 6.365], [6.57, 6.749, 6.084], [5.274, 7.986, 9.251], [3.713, 6.039, 6.256], [9.44, 8.628, 7.92], [3.912, 6.239, 7.86], [4.894, 2.638, 10.567], [4.163, 9.143, 9.424], [3.348, 6.353, 11.993], [8.556, 4.02, 8.682], [9.779, 0.637, 7.869], [4.765, 0.977, 12.626], [9.995, 6.483, 12.474], [2.232, 6.563, 5.864], [0.232, 2.183, 10.546], [5.43, 5.269, 9.757], [9.411, 9.11, 12.217], [8.352, 3.114, 10.002], [10.407, 7.898, 11.782], [7.074, 5.351, 5.434], [8.817, 5.601, 9.005], [7.205, 3.652, 14.281], [9.993, 3.36, 6.196], [0.378, 5.144, 10.412], [2.565, 1.312, 11.24], [3.708, 4.437, 5.908], [0.603, 10.207, 9.854], [3.584, 1.677, 6.517], [1.464, 4.698, 12.66], [7.146, 3.866, 6.102], [3.042, 4.398, 10.357], [2.954, 8.406, 10.239], [8.458, 9.981, 9.954], [3.012, 7.924, 11.801], [5.812, 2.971, 5.872], [0.398, 3.845, 20.359], [0.414, 7.637, 24.152], [7.418, 7.637, 24.145], [3.917, 1.018, 22.675], [5.666, 3.683, 23.775], [7.417, 1.02, 22.676], [5.666, 5.153, 22.383], [9.169, 7.682, 22.19], [9.166, 3.682, 23.782], [2.271, 1.369, 18.53], [3.864, 10.542, 18.786], [9.756, 3.625, 18.157], [0.388, 10.471, 18.881], [5.668, 7.681, 22.19], [9.167, 5.154, 22.391], [3.849, 5.276, 18.862], [2.063, 9.349, 18.531], [2.178, 6.585, 18.668], [7.46, 10.524, 18.835], [7.417, 6.268, 22.672], [7.413, 4.83, 24.203], [0.359, 6.543, 20.484], [0.417, 6.27, 22.678], [7.208, 5.322, 18.682], [3.918, 6.542, 20.557], [7.366, 9.072, 20.247], [0.556, 5.289, 18.804], [2.195, 2.715, 20.077], [8.853, 5.794, 15.02], [3.931, 3.81, 20.359], [2.163, 2.434, 22.193], [2.166, 10.406, 22.391], [9.235, 2.668, 20.094], [0.438, 1.274, 20.478], [5.689, 1.151, 18.627], [0.415, 1.02, 22.678], [5.668, 2.43, 22.192], [5.644, 7.877, 20.129], [2.163, 7.684, 22.194], [7.435, 1.3, 20.526], [3.917, 6.269, 22.674], [5.607, 6.508, 18.655], [3.918, 7.635, 24.148], [3.911, 1.291, 20.504], [9.166, 10.405, 22.386], [3.917, 4.828, 24.201], [3.145, 2.672, 16.004], [5.667, 10.402, 22.386], [5.65, 2.632, 20.022], [7.527, 3.803, 19.973], [7.418, 6.528, 20.493], [0.416, 2.388, 24.153], [9.113, 6.364, 18.516], [9.154, 7.875, 20.055], [2.166, 3.682, 23.778], [9.217, 9.27, 18.53], [7.415, 10.079, 24.203], [0.413, 10.08, 24.204], [0.374, 9.053, 20.386], [10.013, 8.152, 15.76], [2.143, 7.975, 20.088], [2.165, 8.933, 23.779], [3.917, 10.077, 24.202], [0.417, 4.83, 24.205], [5.502, 3.969, 18.426], [7.417, 2.387, 24.152], [3.96, 9.062, 20.209], [3.916, 2.386, 24.147], [2.167, 5.155, 22.389], [9.166, 2.433, 22.196], [5.667, 8.931, 23.775], [9.166, 8.931, 23.776], [7.235, 10.037, 16.564], [9.517, 3.778, 12.245], [6.808, 9.804, 12.109], [8.113, 2.27, 16.42], [5.239, 8.115, 15.578], [2.737, 7.207, 14.746], [8.264, 4.123, 15.386], [9.42, 6.764, 16.394], [7.582, 7.382, 16.885], [6.424, 8.613, 16.737], [2.426, 1.219, 16.276], [4.012, 5.627, 16.756], [3.682, 10.621, 16.739], [7.312, 4.686, 16.721], [10.042, 3.43, 15.501], [1.403, 8.926, 14.801], [2.184, 4.075, 18.536], [0.439, 1.073, 16.857], [5.164, 3.767, 15.902], [0.298, 5.877, 16.793], [9.722, 2.402, 16.84], [4.18, 6.622, 15.349], [1.966, 11.071, 14.808], [5.69, 9.08, 18.314], [9.108, 1.262, 18.61]]}, "run_times": ["melt and quench of 2 cells with the learned potential PET-MAD, 64 runs (169 atoms): 3,159 to 12,857 s each on 4 vCPUs (AMD EPYC, Intel Xeon).", "r²SCAN relaxation, 128 runs (169 atoms): 112 to 1,063 s each on 16 vCPUs (AMD EPYC, Intel Xeon).", "HSE06 single point, 4 runs (169 atoms): 953 to 1,256 s each on 16 vCPUs (AMD EPYC, Intel Xeon)."]}